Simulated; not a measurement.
{"formula": "Fe4NiRh5", "space_group": "P4/mmm", "property": "magnetocrystalline anisotropy and orbital moments", "method": {"name": "r²SCAN with spin–orbit coupling, in the projected form, by second variation, summed by tetrahedra", "program": "dft", "known_error": "On 20 ferromagnetic metals in our tests, given their measured structures and orders, it had the measured easy direction for 16 and the anisotropy constant within a factor of two for 10, but another order can reverse its sign. r²SCAN has no unique form for spins that can tilt. On 60 random magnets with small cells, in the DFT code but with smearing, older PAW data and coarser k-meshes, the spin–orbit part in its multicollinear form, which we trust less, differed from the projected form's by a median of 21%, and had the other sign for 6. In the projected form, second variation came within 10% of self-consistent runs for 56 of the 58 of those that had both."}, "notes": ["The anisotropy field is 2K/M, the magnetic hardness is √(K/μ₀M²), and the bound on the energy product is for a coercivity as large as that field.", "The anisotropy is for 0 K, and includes the dipolar energy. We haven't tested the orbital moments against measurements.", "An element's sites are numbered as they come in the structure.", "The remaining notes are on the crystal's structure and ground state.", "r²SCAN puts the magnetic metals Cr, Fe and Co too low in energy beside many of their compounds, so one that has been made can seem unstable, most of all where that element is among its competing phases.", "r²SCAN can give a metal moments that are too large, or that the real one lacks, and can choose the wrong order."], "caution": "The crystal's structure or ground state is in some doubt; see the notes after the results.", "values": {"anisotropy_constant_MJ_per_m3": 0.27, "anisotropy_energy_meV_per_magnetic_atom": 0.044, "easy_axis": "c", "direction_is_clear_of_the_k_point_error": true, "anisotropy_field_T": 0.39, "magnetic_hardness_parameter": 0.34, "bound_on_the_energy_product_kJ_per_m3": 414, "spin_magnetisation_T": 1.71, "orbital_moments_μB": {"spins along c": {"Fe1": 0.064, "Fe2": 0.064, "Ni": 0.101, "Rh1": 0.069, "Rh2": 0.07, "Rh3": 0.066}, "spins along a": {"Fe1": 0.055, "Fe2": 0.066, "Ni": 0.066, "Rh1": 0.069, "Rh2": 0.06, "Rh3": 0.068}}}, "structure": {"cell": {"a": 2.999, "c": 14.734}, "sites": [["Fe", "2g", 0, 0, 0.1926], ["Fe", "2g", 0, 0, 0.3976], ["Ni", "1a", 0, 0, 0], ["Rh", "1d", 0.5, 0.5, 0.5], ["Rh", "2h", 0.5, 0.5, 0.0994], ["Rh", "2h", 0.5, 0.5, 0.2981]], "relaxed_in": "r²SCAN", "starting_structure": "a calculated one from the Alexandria database"}, "ground_state": {"method": "r²SCAN", "program": "dft", "energy_above_hull_meV_per_atom": 11, "magnetic_order": "ferromagnetic"}, "notes_on_the_results": {"notes": ["Spin–orbit coupling is added to the collinear state by second variation. In r²SCAN the spin moments within atomic spheres are Fe1 3.39, Fe2 3.46, Ni 1.09, Rh1 1.12, Rh2 0.99, Rh3 1.10 μB. The magnetic atoms are taken to be those of Fe1, Fe2 and Ni.", "The easy axis is c. Spins at right angles to it, along a, cost 0.044 meV per magnetic atom more, so K = 0.268 MJ/m³, to within about 0.037 from the k-points and how they are summed.", "In meV per magnetic atom, the energy along a less that along c is made of +0.044 from spin–orbit coupling in second variation with smearing, +0.011 from removing the smearing and −0.011 from the dipolar fields between the atoms (without a sample's shape). Half the change in each element's spin–orbit energy is Fe +0.083, Ni +0.008, Rh −0.048. That splits what two elements cause together equally between them, and would add up to the first part if second order were exact.", "Orbital moments are means over a site's atoms, projected on orthogonalised (Löwdin) atomic orbitals, in second variation, and positive where parallel to the atom's spin.", "The dipolar part is summed over the spin density of the run without spin–orbit coupling. It leaves out each atom's field on itself, taking an atom to be all the points that lie nearest to it.", "In its projected form, r²SCAN sees the spin density only along the direction that is being tested, so a tilt of the spins away from that direction has no exchange field.", "The finest k-mesh has 4,056 points. The directions' energies are summed on it by tetrahedra, which have no smearing but converge more slowly with the k-mesh. The density, the spin and orbital moments and the elements' shares have a Gaussian smearing of 0.1 eV. The PAW data and the cutoff, of 561 eV, are the defaults of the DFT code.", "The remaining notes are on the crystal's structure and ground state.", "The ground state leaves out spin–orbit coupling, which is strong on Rh, and can change or remove the moments, and with them the order and any gap."]}, "run_times": {"this_property": ["r²SCAN single point (10 atoms, 507 k-points, spin-polarised): 68 s on 4 vCPUs (Intel Xeon).", "NumPy and SciPy, dipolar sum over the spin density: 7 s on 4 vCPUs (Intel Xeon).", "r²SCAN single point with force-theorem magnetic anisotropy, continued from the converged state (10 atoms, 507 k-points, 4,056-point k-mesh for the non-self-consistent bands, spin-polarised): 11 min on 4 vCPUs (Intel Xeon).", "Together these used 49 vCPU-minutes."]}}